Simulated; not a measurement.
{"formula": "Sc3MoN4", "space_group": "P2/c", "property": "relaxed structure and formation energy", "method": {"name": "r²SCAN", "program": "dft", "known_error": "On compounds other than oxides and halides in our tests, it missed measured formation enthalpies by 0.06 eV per atom and volumes by 1.6% on average. Its competing phases and elements may have used one too. Put on one zero, their energies agreed within 0.13 meV per atom in nine of ten, but about one magnetic run in fifty ended in another state."}, "notes": ["A learned potential took the relaxation's first steps, and DFT finished it. No distortion of lower symmetry was looked for, except any that an order of spins or orbitals brings, so the crystal may be unstable against one.", "The hull is built from a list of measured and predicted phases of these elements, in the same method. Most of those were relaxed by a learned potential and then loosely by DFT, which in a few left the potential's cell as it was.", "In our tests the cohesive energies of 22 transition metals missed by 0.4 eV per atom on average, and a compound carries its elements' errors in proportion.", "A label such as Sc1 counts that element's sites, in the structure's order.", "The formation energy is relative to hcp Sc (ferromagnetic in r²SCAN, unlike the real metal; the moments lower it by about 40 meV per atom), bcc Mo and N₂ molecules.", "Our list of phases has no other structure of this formula, so none was compared.", "Its gap is called direct or indirect in the zone of the magnetic cell, which is twice as large as the crystal's primitive cell and folds its bands.", "r²SCAN can choose the wrong magnetic order, or give one to a crystal that really has none."], "caution": "Some of these results are doubtful; see the notes after them.", "structure": {"cell": {"a": 5.455, "b": 6.278, "c": 5.397, "beta": 109.3}, "sites": [["Sc", "2e", 0, 0.1258, 0.25], ["Sc", "2e", 0, 0.6276, 0.25], ["Sc", "2f", 0.5, 0.3768, 0.25], ["Mo", "2f", 0.5, 0.8882, 0.25], ["N", "4g", 0.2493, 0.127, 0.0007], ["N", "4g", 0.2531, 0.3716, 0.4998]], "relaxed_in": "r²SCAN", "before_relaxation": {"source": "a calculated one from the Alexandria database", "space_group": "P2/c", "cell": {"a": 5.475, "b": 6.304, "c": 5.389, "beta": 109.2}, "sites": [["Sc", "2e", 0, 0.1265, 0.25], ["Sc", "2e", 0, 0.6281, 0.25], ["Sc", "2f", 0.5, 0.378, 0.25], ["Mo", "2f", 0.5, 0.8926, 0.25], ["N", "4g", 0.2497, 0.128, 0.0005], ["N", "4g", 0.2541, 0.3705, 0.5002]]}}, "values": {"formation_energy_eV_per_atom": -1.778, "energy_above_hull_meV_per_atom": 0, "cohesive_energy_eV_per_atom": 6.39, "band_gap_eV": 0.48, "gap_is_direct": false, "least_direct_gap_eV": 0.64, "density_g_per_cm3": 5.46, "volume_Å3_per_atom": 10.9, "magnetic_order": "antiferromagnetic", "kind_of_order_is_decided_in_this_method": true, "net_moment_μB_per_formula_unit": 0.0, "dimensions_of_bonding": 3, "is_polar": false, "nearest_neighbours_Å": {"Mo–N": 2.17, "Sc–N": 2.2}, "neighbours": {"Sc1": "6 N (4 at 2.21 and 2 at 2.23 Å), 4 Mo (2 at 3.11 and 2 at 3.14 Å) and 8 Sc (2 at 3.11, 3 at 3.13 and 3 at 3.15 Å) [ScN₆ octahedron]", "Sc2": "6 N (2 at 2.20, 2 at 2.23 and 2 at 2.25 Å), 10 Sc at 3.11 to 3.15 Å and 2 Mo at 3.18 Å [ScN₆ octahedron]", "Sc3": "6 N (2 at 2.20 and 4 at 2.22 Å), 4 Mo (1 at 3.07, 2 at 3.17 and 1 at 3.21 Å) and 8 Sc (2 at 3.11, 2 at 3.14 and 4 at 3.15 Å) [ScN₆ octahedron]", "Mo": "6 N (2 at 2.17, 2 at 2.22 and 2 at 2.26 Å), 2 Mo at 3.04 Å and 10 Sc at 3.07 to 3.21 Å [MoN₆ octahedron]", "N1": "2 Mo at 2.17 and 2.22 Å and 4 Sc at 2.20 to 2.23 Å", "N2": "5 Sc at 2.20 to 2.25 Å and 1 Mo at 2.26 Å"}, "lowest_mixture_of_other_formulas": [{"formula": "ScN", "space_group": "Fm-3m", "share_of_atoms": 0.75, "formation_energy_eV_per_atom": -2.18, "structure_is_from": "the Materials Project"}, {"formula": "Mo5N6", "space_group": "P6_3/mcm", "share_of_atoms": 0.229, "formation_energy_eV_per_atom": -0.595, "structure_is_by_analogy": true}, {"formula": "Mo", "share_of_atoms": 0.021}], "energy_above_that_mixture_meV_per_atom": -7}, "notes_on_the_results": {"notes": ["The relaxed crystal is itself among the listed phases, one from Alexandria.", "Without a U, the gap in r²SCAN of a compound with moments on an open d shell can be several times too narrow."]}, "run_times": {"relaxation_and_ground_state": ["The learned potential PET-MAD, first guess at the structure, which DFT may not use (16 atoms): 9 s on 4 vCPUs (AMD EPYC).", "r²SCAN single point, 21 runs: from 8 s (16 atoms, 192 k-points, light settings) to 2.5 min (32 atoms, 96 k-points, spin-polarised, light settings) on 4 vCPUs, summing to 14 min.", "r²SCAN single point, 4 runs (spin-polarised, light settings): from 8 s (16 atoms, 192 k-points) to 30 s (32 atoms, 96 k-points) on 16 vCPUs, summing to 80 s.", "r²SCAN single point (32 atoms, 112 k-points, spin-polarised, light settings): 4 s on one H100 GPU.", "r²SCAN relaxation (16 atoms, 210 k-points, 6 steps): 23 s on 16 vCPUs (AMD EPYC).", "r²SCAN relaxation (32 atoms, 75 k-points, spin-polarised, 6 steps): 5 s on one H100 GPU.", "r²SCAN relaxation, 3 runs (16 atoms, 210 k-points): from 23 s (5 steps) to 49 s (spin-polarised, 6 steps) on 4 vCPUs, summing to 1.9 min.", "r²SCAN single point with band energies (32 atoms, 105 k-points, bands at 112 k-points, spin-polarised): 42 s on 16 vCPUs (AMD EPYC).", "r²SCAN single point with band energies (32 atoms, 105 k-points, bands at 12 k-points, spin-polarised): 4 s on one H100 GPU.", "Together these used 1.7 vCPU-hours and 12 s of an H100."]}}